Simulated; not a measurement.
{"formula": "Ba2CoB6O12", "space_group": "R-3", "property": "phonon spectrum", "method": {"name": "harmonic phonons by finite displacements in r²SCAN+U", "program": "The DFT code for the forces and phonopy 4.13 for the interpolation, with our own scripts for the force constants and sums", "known_error": "In our tests of r²SCAN on magnetic insulators, mostly with a U, the highest optical frequency at Γ, without any longitudinal shift, was typically 1% from the measured one and at worst 35% (17 crystals), and the entropy, which lacks the spins' part, up to 22% too low (4)."}, "notes": ["The force constants are from frozen waves at 8 distinct wavevectors, on a superlattice that is at least 13 Å across.", "Its magnetic state has less symmetry than its space group, as has any distortion that comes with it, which can split modes, and where it makes two kinds of one named point, the softer is listed.", "The LO–TO splitting is from Born charges and ε∞ found by perturbation theory with PBEsol+U, on the crystal as relaxed in PBEsol+U, with a U of 3.32 eV on Co, so the longitudinal modes and the highest frequency are less sure than the rest.", "The sums over the modes are given whether or not the crystal survives to each temperature, and leave out anharmonicity, thermal expansion and the spins' part.", "An instability between the calculated wavevectors could be missed, as could a weak one to a uniform strain.", "The Debye temperature is that of a Debye spectrum with the same mean frequency, and can lie far from the usual one, which rests on the sound waves.", "The dispersion's lines are in the reciprocal axes of the conventional cell, and run from Γ up to the wave that doubles the primitive cell. A point with * is interpolated, which is least sure for the lowest branches, and can make a real mode imaginary. At ζ = 0 the longitudinal modes have their shift for that direction. The moments make some equivalent directions unlike. Each line is only one of those, and its indices don't say which.", "Wavevectors q are in the reciprocal axes of the conventional cell.", "The remaining notes are on the crystal's structure and ground state.", "In our tests on oxides, the gap in r²SCAN with a U missed measured ones by 0.5 eV on average, and was about as often too wide as too narrow.", "r²SCAN+U can choose the wrong magnetic order, or give one to a crystal that really has none."], "caution": "Some of these results are doubtful; see the notes after them.", "structure": {"cell": {"a": 7.083, "c": 16.632}, "sites": [["Ba", "6c", 0, 0, 0.2105], ["Co", "3a", 0, 0, 0], ["B", "18f", 0.0551, 0.2238, 0.5888], ["O", "18f", 0.0031, 0.7644, 0.0802], ["O", "18f", 0.0522, 0.2149, 0.4107]], "relaxed_in": "r²SCAN+U (U = 2.3 eV on Co)", "starting_structure": "a measured one from the Crystallography Open Database"}, "values": {"has_imaginary_modes": false, "highest_frequency_cm-1": 1542, "optical_frequencies_at_gamma_cm-1": [94, 100, 101, 113, 114, 125, 134, 135, 145, 146, 157, 157, 164, 188, 206, 216, 223, 223, 225, 229, 238, 242, 279, 328, 405, 407, 408, 409, 490, 490, 496, 496, 599, 603, 647, 652, 680, 681, 700, 700, 701, 748, 786, 786, 965, 965, 972, 973, 1114, 1114, 1234, 1234, 1237, 1238, 1408, 1409, 1412, 1413, 1509, 1542], "frequencies_at_zone_boundary_cm-1": {"q = (0, 0, 3/2)": [48, 48, 69, 70, 89, 105, 114, 115, 121, 122, 140, 149, 150, 158, 168, 169, 180, 202, 203, 205, 206, 222, 240, 253, 257, 319, 326, 402, 405, 411, 413, 492, 492, 493, 494, 597, 604, 650, 651, 681, 681, 700, 701, 735, 762, 786, 787, 965, 966, 971, 972, 1114, 1115, 1215, 1216, 1257, 1258, 1401, 1402, 1422, 1422, 1531, 1531], "q = (1/2, 0, 1/2)": [50, 79, 82, 94, 100, 104, 113, 121, 132, 133, 149, 160, 163, 163, 174, 181, 186, 195, 202, 202, 217, 228, 241, 244, 255, 282, 293, 402, 405, 416, 420, 487, 488, 497, 499, 603, 606, 640, 643, 679, 684, 698, 701, 710, 747, 785, 786, 966, 970, 973, 977, 1114, 1114, 1230, 1236, 1242, 1292, 1404, 1414, 1428, 1496, 1516, 1540], "q = (0, 1/2, 1)": [72, 79, 84, 89, 93, 109, 113, 113, 126, 137, 154, 156, 158, 168, 170, 178, 185, 196, 200, 205, 224, 225, 227, 241, 269, 277, 298, 400, 406, 414, 419, 483, 491, 497, 497, 602, 608, 640, 642, 678, 686, 700, 703, 715, 748, 785, 786, 967, 971, 972, 976, 1114, 1115, 1214, 1249, 1265, 1275, 1405, 1409, 1431, 1471, 1521, 1535]}, "dispersion_cm-1": {"(ζ, 0, 0)": {"ζ = 0": [0, 0, 0, 94, 100, 101, 114, 119, 125, 134, 143, 145, 146, 157, 157, 164, 188, 216, 222, 223, 225, 229, 236, 240, 253, 279, 328, 405, 408, 409, 420, 490, 490, 496, 497, 599, 603, 647, 652, 680, 681, 700, 701, 701, 748, 786, 786, 965, 969, 972, 973, 1114, 1114, 1234, 1234, 1238, 1290, 1408, 1409, 1413, 1509, 1520, 1542], "ζ = 3/4*": [63, 68, 76, 85, 93, 102, 110, 116, 122, 132, 141, 154, 159, 161, 165, 171, 183, 203, 208, 212, 216, 220, 230, 252, 258, 300, 310, 401, 408, 412, 417, 489, 490, 492, 497, 600, 607, 644, 646, 680, 682, 699, 703, 722, 752, 785, 786, 966, 968, 972, 975, 1114, 1115, 1223, 1226, 1252, 1278, 1403, 1414, 1421, 1450, 1521, 1538], "ζ = 3/2": [72, 79, 83, 89, 93, 109, 114, 114, 127, 137, 154, 156, 158, 167, 169, 173, 184, 196, 200, 209, 221, 226, 229, 244, 267, 275, 299, 399, 410, 411, 420, 483, 491, 497, 498, 602, 608, 640, 641, 677, 687, 699, 703, 715, 748, 785, 786, 966, 972, 972, 976, 1114, 1115, 1214, 1248, 1265, 1275, 1406, 1409, 1431, 1471, 1520, 1535]}, "(ζ, ζ, 0)": {"ζ = 0": [0, 0, 0, 94, 100, 101, 113, 120, 125, 135, 144, 145, 146, 157, 157, 164, 188, 214, 216, 223, 225, 229, 236, 240, 259, 279, 328, 405, 408, 409, 420, 490, 490, 496, 497, 599, 603, 647, 652, 680, 681, 700, 700, 701, 748, 786, 786, 965, 969, 972, 973, 1114, 1114, 1234, 1234, 1238, 1290, 1408, 1409, 1413, 1509, 1520, 1542], "ζ = 1/3*": [57, 78, 85, 94, 98, 109, 114, 125, 135, 148, 154, 155, 160, 163, 165, 178, 185, 189, 195, 211, 221, 224, 228, 251, 265, 273, 293, 403, 408, 413, 419, 489, 490, 493, 498, 601, 608, 640, 641, 679, 684, 699, 704, 711, 747, 785, 786, 967, 970, 974, 977, 1114, 1115, 1222, 1241, 1262, 1282, 1406, 1408, 1430, 1490, 1515, 1538], "ζ = 1/2": [72, 79, 84, 89, 94, 109, 113, 114, 126, 137, 153, 156, 157, 168, 168, 172, 185, 194, 202, 204, 222, 228, 232, 241, 269, 277, 299, 403, 407, 412, 418, 483, 491, 497, 497, 601, 608, 640, 642, 678, 686, 699, 703, 715, 748, 785, 786, 967, 972, 972, 976, 1114, 1115, 1214, 1248, 1265, 1275, 1405, 1409, 1431, 1471, 1521, 1535]}, "(0, 0, ζ)": {"ζ = 0": [0, 0, 0, 94, 100, 101, 113, 114, 134, 135, 145, 146, 151, 157, 157, 164, 188, 206, 216, 223, 223, 225, 229, 238, 242, 328, 328, 405, 407, 408, 409, 490, 490, 496, 496, 599, 603, 647, 653, 680, 681, 700, 701, 747, 748, 786, 786, 965, 965, 972, 973, 1114, 1114, 1234, 1234, 1237, 1238, 1408, 1409, 1412, 1413, 1509, 1542], "ζ = 3/4*": [29, 29, 62, 87, 88, 95, 114, 115, 123, 124, 148, 149, 150, 161, 166, 166, 185, 204, 208, 209, 211, 223, 236, 248, 252, 323, 328, 402, 406, 410, 412, 490, 490, 495, 496, 598, 604, 648, 652, 680, 681, 700, 701, 738, 758, 786, 787, 965, 966, 972, 972, 1114, 1115, 1221, 1221, 1251, 1251, 1403, 1404, 1418, 1419, 1517, 1540], "ζ = 3/2": [48, 48, 69, 70, 89, 105, 114, 115, 121, 122, 140, 149, 150, 158, 168, 169, 180, 202, 203, 205, 206, 222, 240, 253, 257, 319, 326, 402, 405, 411, 413, 492, 492, 493, 494, 597, 604, 650, 651, 681, 681, 700, 701, 735, 762, 786, 787, 965, 966, 971, 972, 1114, 1115, 1215, 1216, 1257, 1258, 1401, 1402, 1422, 1422, 1531, 1531]}}, "density_of_states": {"bin_width_cm-1": 100, "percent_of_modes": [8, 20, 13, 1, 13, 0, 10, 9, 0, 6, 0, 3, 6, 0, 6, 3]}, "mean_frequency_cm-1": 576, "mean_frequency_by_element_cm-1": {"Ba": 101, "Co": 193, "B": 908, "O": 522}, "debye_temperature_of_the_mean_frequency_K": 1105, "widest_gap_cm-1": 177, "branch_groups": [{"branches": 27, "range_cm-1": [0, 329], "kinetic_energy_percent": {"O": 58, "Ba": 22, "Co": 11}}, {"branches": 4, "range_cm-1": [399, 422], "kinetic_energy_percent": {"O": 97}}, {"branches": 4, "range_cm-1": [483, 499], "kinetic_energy_percent": {"O": 79, "B": 21}}, {"branches": 2, "range_cm-1": [597, 609], "kinetic_energy_percent": {"O": 67, "B": 33}}, {"branches": 2, "range_cm-1": [639, 653], "kinetic_energy_percent": {"O": 74, "B": 26}}, {"branches": 2, "range_cm-1": [677, 687], "kinetic_energy_percent": {"B": 85, "O": 15}}, {"branches": 4, "range_cm-1": [698, 762], "kinetic_energy_percent": {"B": 77, "O": 23}}, {"branches": 2, "range_cm-1": [785, 787], "kinetic_energy_percent": {"O": 99}}, {"branches": 4, "range_cm-1": [964, 978], "kinetic_energy_percent": {"O": 86, "B": 14}}, {"branches": 2, "range_cm-1": [1113, 1115], "kinetic_energy_percent": {"B": 51, "O": 49}}, {"branches": 4, "range_cm-1": [1214, 1292], "kinetic_energy_percent": {"B": 66, "O": 34}}, {"branches": 6, "range_cm-1": [1401, 1542], "kinetic_energy_percent": {"B": 73, "O": 27}}], "zero_point_energy_meV_per_atom": 107.2, "vibrational_free_energy_meV_per_atom": {"50 K": 107, "100 K": 105, "200 K": 97, "298 K": 83, "600 K": 11, "1000 K": -134}, "vibrational_entropy_J_per_K_mol_atoms": {"50 K": 1.3, "100 K": 4.7, "200 K": 11.2, "298 K": 16.5, "600 K": 28.9, "1000 K": 40.0}, "isochoric_heat_capacity_J_per_K_mol_atoms": {"50 K": 2.9, "100 K": 7.0, "200 K": 11.7, "298 K": 14.9, "600 K": 20.4, "1000 K": 22.9}, "isochoric_specific_heat_at_298_K_J_per_g_K": 0.531, "mean_on_site_force_constant_N_per_m": {"Ba": 98, "Co": 150, "B": 651, "O": 394}, "rms_displacement_along_one_axis_at_298_K_Å": {"Ba": 0.092, "Co": 0.084, "B": 0.09, "O": 0.105}, "rms_displacement_along_one_axis_at_0_K_Å": {"Ba": 0.037, "Co": 0.042, "B": 0.055, "O": 0.061}, "rms_displacement_by_axis_at_298_K_Å": {"Ba": {"c": 0.101, "perpendicular to c": 0.087}, "Co": {"c": 0.093, "perpendicular to c": 0.079}, "B": {"c": 0.107, "perpendicular to c": 0.079}, "O": {"c": 0.139, "perpendicular to c": 0.082}}}, "ground_state": {"method": "r²SCAN+U", "program": "dft", "energy_above_hull_meV_per_atom": 6, "magnetic_order": "ferromagnetic", "kind_of_order_is_decided_in_this_method": false}, "notes_on_the_results": {"notes": ["The optical frequencies at Γ are without the shift of the longitudinal modes, which takes none above the highest.", "The zone's boundary is listed only where a wave doubles the cell. The softest mode there has 70% of its kinetic energy on Ba and 23% on O, and moves the atoms mostly perpendicular to c. Ba moves furthest.", "The forces are those of its calculated ferromagnetic order at 0 K.", "Its d or f orbitals are ordered, and how its modes split depends on which of their states the search found.", "The remaining notes are on the crystal's structure and ground state.", "The magnetic order is undecided, since the lowest states are too close to rank with confidence."]}, "run_times": {"this_property": ["r²SCAN+U single point, 308 runs (spin-polarised): from 17 s (21 atoms, 4×4×4 k-mesh) to 86 s (42 atoms, 32 k-points) on 16 vCPUs (AMD EPYC), summing to 4.1 h.", "PBEsol+U single point, 4 runs (21 atoms, spin-polarised): from 12 s (3×3×3 k-mesh, light settings) to 38 s (48 k-points) on 4 vCPUs, summing to 1.7 min.", "PBEsol+U search for the lowest filling of the orbitals, 2 runs (21 atoms, 12 k-points, spin-polarised, light settings): 11 to 41 s each on 4 vCPUs (AMD EPYC).", "PBEsol+U relaxation, 2 runs (21 atoms, spin-polarised): 23 s (48 k-points, 9 steps) and 31 s (210 k-points, 2 steps) on 16 vCPUs (AMD EPYC).", "PBEsol+U single point with band energies, 2 runs (21 atoms, 210 k-points, spin-polarised): 36 s (bands at 113 k-points) and 38 s (bands at 31 k-points) on 16 vCPUs (AMD EPYC).", "PBEsol+U DFPT permittivity and Born charges with their ground state (21 atoms, 48 k-points, spin-polarised): 2.2 min on 16 vCPUs (AMD EPYC).", "phonopy, phonon spectrum and thermal properties from given force constants (21 atoms): 11 s on 4 vCPUs (AMD EPYC).", "phonopy, phonon density of states from given force constants (21 atoms): 5 s on 4 vCPUs (AMD EPYC).", "phonopy, phonon dispersion from given force constants (21 atoms): 2 s on 4 vCPUs (AMD EPYC).", "Together these used 67 vCPU-hours."]}}